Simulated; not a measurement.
{"material": "Rh(111) on CoSi(001) (FeSi structure)", "family": "metal films on ceramics with which they would react", "design": {"metal": "Rh(111)", "substrate": "CoSi(001)"}, "interface": "Rh(111) on CoSi(001) (FeSi structure)", "metal_structure": "fcc", "model": "A clean film on a clean face, at 0 K. It is strained to a common cell with at least six of its atoms to a layer, and never to a smaller one or a multiple of that, even where the two lattices match, so it usually meets the face at many different sites. The work of adhesion is the work to part them, or twice the metal's surface energy if that is less. The contact angle follows from it by the Young–Dupré equation.", "method": "r²SCAN+rVV10 with PAW at 450 eV, in the DFT code. The learned potential PET-MAD searched for the face's reconstruction and the film's placing, and DFT relaxed the lowest that it found, with the ceramic's lower half held and the film's outer layers rigid. There is no dipole correction. Each material's crystal and surface energy, and an insulator's band edges, were calculated once beforehand, and aren't among this design's timed runs.", "check_against_measurements": {"summary": "This method failed its check. On 45 pairs that would react, changes in the work of adhesion were 1.3 J/m² from those of liquid drops, mostly read at second hand, where 0.45 was allowed and predicting none gives 0.94. Under half of the large changes had the right sign. The drops' works were divided by 0.78, for temperature. A real drop lies on the products of its reaction, while this film lies on the unreacted crystal. The angle was not scored, and the height and any barrier are unchecked.", "properties": {}}, "work_of_adhesion_J_per_m2": 4.38, "work_to_part_J_per_m2": 4.38, "work_to_part_before_sides_relax_J_per_m2": 4.83, "work_to_part_by_PET_MAD_J_per_m2": 3.68, "contact_angle_degrees": 50, "metal_surface_energy_J_per_m2": 2.67, "ceramic_surface_energy_mean_of_both_faces_J_per_m2": 2.4, "first_layer_above_highest_ceramic_atom_angstrom": 1.85, "first_layer_to_nearest_ceramic_atom": {"Rh–Co": {"least_angstrom": 2.29, "mean_angstrom": 2.58}, "Rh–Si": {"least_angstrom": 2.24, "mean_angstrom": 2.51}}, "in_the_top_angstrom_of_a_cell_of_the_bare_face": "2 Si and 2 Co", "area_angstrom2": 95.7, "film_principal_strains": [0.0331, -0.0059], "angle_as_laid_between_film_shortest_in_plane_bond_and_face_shortest_repeat_degrees": 12.5, "k_mesh": [3, 3, 1], "crystals": ["CoSi is indexed in P213, with a = 4.376 Å, as DFT relaxed it. It started from the Crystallography Open Database's entry 1010036, which PET-MAD relaxed first."], "structure_relaxed_by_PET_MAD": {"cell_angstrom": [[4.376, 8.751, 0.0], [-8.751, 4.376, 0.0], [0.0, 0.0, 26.831]], "elements": ["Co", "Co", "Co", "Co", "Co", "Si", "Si", "Si", "Si", "Si", "Si", "Si", "Si", "Si", "Si", "Co", "Co", "Co", "Co", "Co", "Co", "Co", "Co", "Co", "Co", "Si", "Si", "Si", "Si", "Si", "Si", "Si", "Si", "Si", "Si", "Co", "Co", "Co", "Co", "Co", "Co", "Co", "Co", "Co", "Co", "Si", "Si", "Si", "Si", "Si", "Si", "Si", "Si", "Si", "Si", "Co", "Co", "Co", "Co", "Co", "Co", "Co", "Co", "Co", "Co", "Si", "Si", "Si", "Si", "Si", "Si", "Si", "Si", "Si", "Si", "Co", "Co", "Co", "Co", "Co", "Rh", "Rh", "Rh", "Rh", "Rh", "Rh", "Rh", "Rh", "Rh", "Rh", "Rh", "Rh", "Rh", "Rh", "Rh", "Rh", "Rh", "Rh", "Rh", "Rh", "Rh", "Rh", "Rh", "Rh", "Rh", "Rh", "Rh", "Rh", "Rh", "Rh", "Rh", "Rh", "Rh", "Rh", "Rh", "Rh", "Rh", "Rh", "Rh", "Rh", "Rh", "Rh", "Rh", "Rh", "Rh", "Rh", "Rh", "Rh", "Rh", "Rh", "Rh", "Rh", "Rh", "Rh", "Rh", "Rh", "Rh", "Rh", "Rh", "Rh"], "positions_angstrom": [[-0.494, 6.984, 5.547], [-4.87, 2.608, 5.547], [-4.87, 6.984, 5.547], [-4.87, 11.359, 5.547], [-0.494, 2.608, 5.547], [-2.69, 6.176, 5.5], [-2.69, 10.552, 5.5], [-7.066, 6.176, 5.5], [1.685, 6.176, 5.5], [-2.69, 1.8, 5.5], [-0.43, 4.792, 6.126], [-0.43, 9.167, 6.126], [-4.805, 4.792, 6.126], [-4.805, 9.167, 6.126], [-0.43, 0.416, 6.126], [-2.654, 8.328, 6.346], [-7.03, 3.952, 6.346], [1.721, 3.952, 6.346], [1.721, 8.328, 6.346], [-2.654, 3.952, 6.346], [-1.749, 6.091, 7.622], [-1.749, 10.467, 7.622], [-6.125, 6.091, 7.622], [2.627, 6.091, 7.622], [-1.749, 1.715, 7.622], [-3.975, 6.967, 7.635], [-3.975, 11.342, 7.635], [0.401, 2.591, 7.635], [0.401, 6.967, 7.635], [-3.975, 2.591, 7.635], [-1.778, 8.342, 8.458], [-6.154, 3.966, 8.458], [-6.154, 8.342, 8.458], [2.598, 8.342, 8.458], [-1.778, 3.966, 8.458], [-3.92, 4.831, 8.503], [-3.92, 9.207, 8.503], [-8.296, 4.831, 8.503], [0.456, 4.831, 8.503], [0.456, 9.207, 8.503], [-0.468, 7.015, 9.778], [-4.858, 2.649, 9.756], [-4.849, 7.038, 9.759], [-4.832, 11.384, 9.755], [-0.467, 2.662, 9.749], [-2.622, 6.138, 9.875], [-2.608, 10.505, 9.876], [-6.971, 6.145, 9.858], [1.8, 6.12, 9.851], [-2.629, 1.788, 9.812], [-0.43, 4.777, 10.644], [-0.382, 9.16, 10.651], [-4.806, 4.783, 10.64], [-4.755, 9.144, 10.685], [-0.413, 0.405, 10.587], [-2.639, 8.247, 10.729], [-7.028, 3.886, 10.698], [1.747, 3.908, 10.694], [1.766, 8.241, 10.658], [-2.676, 3.886, 10.692], [-1.73, 6.081, 11.986], [-1.68, 10.478, 11.991], [-6.073, 6.154, 11.969], [2.718, 6.113, 12.005], [-1.724, 1.769, 11.863], [-3.927, 6.998, 12.423], [-3.896, 11.392, 12.346], [0.378, 2.676, 12.086], [0.477, 6.919, 12.06], [-3.942, 2.565, 12.349], [-1.617, 8.285, 12.797], [-6.138, 3.99, 12.844], [-6.136, 8.347, 12.875], [2.782, 8.406, 12.745], [-1.817, 3.888, 12.888], [-3.964, 4.804, 12.734], [-3.831, 9.199, 12.816], [-8.292, 4.929, 12.676], [0.425, 4.808, 12.785], [0.582, 9.095, 12.734], [0.931, 12.159, 14.744], [0.255, 9.663, 14.98], [4.109, 15.746, 14.359], [3.575, 13.094, 14.912], [-1.09, 13.981, 14.763], [-1.737, 11.326, 14.709], [-2.336, 8.776, 14.91], [1.521, 14.836, 14.649], [-3.15, 15.712, 14.374], [-3.734, 13.075, 14.955], [-4.365, 10.555, 14.788], [-0.472, 16.592, 14.756], [2.985, 10.425, 14.5], [-6.473, 12.204, 14.872], [-2.542, 18.396, 14.815], [1.992, 13.374, 17.001], [1.449, 10.756, 16.978], [0.765, 8.121, 17.01], [4.621, 14.27, 17.014], [-0.04, 15.115, 16.986], [-0.638, 12.49, 16.968], [-1.26, 9.859, 17.056], [2.561, 15.973, 16.961], [-2.112, 16.853, 16.949], [-2.668, 14.262, 16.977], [-3.259, 11.591, 17.01], [0.484, 17.738, 17.043], [-4.706, 15.971, 16.95], [-5.317, 13.377, 16.988], [-5.904, 10.74, 17.016], [3.057, 14.511, 19.143], [2.473, 11.886, 19.143], [1.89, 9.26, 19.143], [1.307, 6.635, 19.143], [1.015, 16.261, 19.143], [0.432, 13.636, 19.143], [-0.152, 11.01, 19.143], [-0.735, 8.385, 19.143], [-1.027, 18.011, 19.143], [-1.61, 15.386, 19.143], [-2.194, 12.761, 19.143], [-2.777, 10.135, 19.143], [-3.652, 17.136, 19.143], [-4.236, 14.511, 19.143], [-4.819, 11.886, 19.143], [0.918, 12.177, 21.331], [0.334, 9.552, 21.331], [4.126, 15.678, 21.331], [3.543, 13.052, 21.331], [-1.124, 13.928, 21.331], [-1.708, 11.302, 21.331], [-2.291, 8.677, 21.331], [1.501, 14.803, 21.331], [-3.166, 15.678, 21.331], [-3.75, 13.052, 21.331], [-4.333, 10.427, 21.331], [-0.541, 16.553, 21.331], [2.96, 10.427, 21.331], [-6.375, 12.177, 21.331], [-2.583, 18.303, 21.331]]}, "structure_relaxed_by_DFT": {"cell_angstrom": [[4.376, 8.751, 0.0], [-8.751, 4.376, 0.0], [0.0, 0.0, 26.831]], "elements": ["Co", "Co", "Co", "Co", "Co", "Si", "Si", "Si", "Si", "Si", "Si", "Si", "Si", "Si", "Si", "Co", "Co", "Co", "Co", "Co", "Co", "Co", "Co", "Co", "Co", "Si", "Si", "Si", "Si", "Si", "Si", "Si", "Si", "Si", "Si", "Co", "Co", "Co", "Co", "Co", "Co", "Co", "Co", "Co", "Co", "Si", "Si", "Si", "Si", "Si", "Si", "Si", "Si", "Si", "Si", "Co", "Co", "Co", "Co", "Co", "Co", "Co", "Co", "Co", "Co", "Si", "Si", "Si", "Si", "Si", "Si", "Si", "Si", "Si", "Si", "Co", "Co", "Co", "Co", "Co", "Rh", "Rh", "Rh", "Rh", "Rh", "Rh", "Rh", "Rh", "Rh", "Rh", "Rh", "Rh", "Rh", "Rh", "Rh", "Rh", "Rh", "Rh", "Rh", "Rh", "Rh", "Rh", "Rh", "Rh", "Rh", "Rh", "Rh", "Rh", "Rh", "Rh", "Rh", "Rh", "Rh", "Rh", "Rh", "Rh", "Rh", "Rh", "Rh", "Rh", "Rh", "Rh", "Rh", "Rh", "Rh", "Rh", "Rh", "Rh", "Rh", "Rh", "Rh", "Rh", "Rh", "Rh", "Rh", "Rh", "Rh", "Rh", "Rh", "Rh"], "positions_angstrom": [[-0.494, 6.984, 5.547], [-4.87, 2.608, 5.547], [-4.87, 6.984, 5.547], [-4.87, 11.359, 5.547], [-0.494, 2.608, 5.547], [-2.69, 6.176, 5.5], [-2.69, 10.552, 5.5], [-7.066, 6.176, 5.5], [1.685, 6.176, 5.5], [-2.69, 1.8, 5.5], [-0.43, 4.792, 6.126], [-0.43, 9.167, 6.126], [-4.805, 4.792, 6.126], [-4.805, 9.167, 6.126], [-0.43, 0.416, 6.126], [-2.654, 8.328, 6.346], [-7.03, 3.952, 6.346], [1.721, 3.952, 6.346], [1.721, 8.328, 6.346], [-2.654, 3.952, 6.346], [-1.749, 6.091, 7.622], [-1.749, 10.467, 7.622], [-6.125, 6.091, 7.622], [2.627, 6.091, 7.622], [-1.749, 1.715, 7.622], [-3.975, 6.967, 7.635], [-3.975, 11.342, 7.635], [0.401, 2.591, 7.635], [0.401, 6.967, 7.635], [-3.975, 2.591, 7.635], [-1.778, 8.342, 8.458], [-6.154, 3.966, 8.458], [-6.154, 8.342, 8.458], [2.598, 8.342, 8.458], [-1.778, 3.966, 8.458], [-3.92, 4.831, 8.503], [-3.92, 9.207, 8.503], [-8.296, 4.831, 8.503], [0.456, 4.831, 8.503], [0.456, 9.207, 8.503], [-0.463, 7.01, 9.793], [-4.85, 2.644, 9.778], [-4.841, 7.037, 9.777], [-4.829, 11.384, 9.78], [-0.464, 2.664, 9.761], [-2.624, 6.148, 9.872], [-2.61, 10.514, 9.875], [-6.975, 6.15, 9.859], [1.8, 6.125, 9.856], [-2.627, 1.789, 9.814], [-0.433, 4.773, 10.639], [-0.386, 9.155, 10.646], [-4.812, 4.779, 10.635], [-4.764, 9.143, 10.681], [-0.407, 0.409, 10.583], [-2.634, 8.259, 10.73], [-7.027, 3.897, 10.695], [1.752, 3.917, 10.682], [1.771, 8.256, 10.663], [-2.681, 3.892, 10.686], [-1.726, 6.083, 11.978], [-1.683, 10.48, 11.99], [-6.051, 6.165, 11.963], [2.732, 6.121, 12.015], [-1.711, 1.778, 11.867], [-3.926, 7.01, 12.403], [-3.895, 11.404, 12.298], [0.386, 2.689, 12.078], [0.481, 6.921, 12.059], [-3.947, 2.575, 12.283], [-1.603, 8.283, 12.785], [-6.117, 3.986, 12.828], [-6.148, 8.339, 12.866], [2.805, 8.41, 12.734], [-1.81, 3.896, 12.859], [-3.951, 4.818, 12.732], [-3.817, 9.219, 12.794], [-8.268, 4.953, 12.68], [0.435, 4.816, 12.777], [0.61, 9.108, 12.73], [0.919, 12.189, 14.726], [0.241, 9.678, 14.919], [4.116, 15.742, 14.368], [3.567, 13.111, 14.862], [-1.087, 13.987, 14.74], [-1.758, 11.326, 14.693], [-2.338, 8.765, 14.872], [1.506, 14.835, 14.664], [-3.17, 15.69, 14.398], [-3.755, 13.063, 14.888], [-4.383, 10.526, 14.76], [-0.468, 16.609, 14.724], [2.949, 10.44, 14.482], [-6.474, 12.202, 14.833], [-2.565, 18.392, 14.786], [1.976, 13.38, 16.954], [1.422, 10.743, 16.941], [0.757, 8.136, 16.967], [4.612, 14.273, 16.973], [-0.047, 15.129, 16.941], [-0.65, 12.511, 16.936], [-1.262, 9.866, 17.015], [2.557, 15.995, 16.947], [-2.123, 16.872, 16.922], [-2.698, 14.258, 16.936], [-3.269, 11.607, 16.975], [0.482, 17.757, 16.995], [-4.727, 15.998, 16.912], [-5.31, 13.385, 16.952], [-5.904, 10.753, 16.972], [3.051, 14.518, 19.092], [2.467, 11.893, 19.092], [1.884, 9.267, 19.092], [1.3, 6.642, 19.092], [1.009, 16.268, 19.092], [0.425, 13.643, 19.092], [-0.158, 11.018, 19.092], [-0.742, 8.392, 19.092], [-1.033, 18.018, 19.092], [-1.617, 15.393, 19.092], [-2.2, 12.768, 19.092], [-2.784, 10.142, 19.092], [-3.659, 17.143, 19.092], [-4.242, 14.518, 19.092], [-4.826, 11.893, 19.092], [0.911, 12.184, 21.279], [0.328, 9.559, 21.279], [4.12, 15.685, 21.279], [3.537, 13.059, 21.279], [-1.131, 13.935, 21.279], [-1.714, 11.309, 21.279], [-2.298, 8.684, 21.279], [1.495, 14.81, 21.279], [-3.173, 15.685, 21.279], [-3.756, 13.059, 21.279], [-4.34, 10.434, 21.279], [-0.547, 16.56, 21.279], [2.953, 10.434, 21.279], [-6.382, 12.184, 21.279], [-2.589, 18.31, 21.279]]}, "notes_on_the_results": {"warnings": ["By PET-MAD's energies of known phases, these two would react, by 0.19 eV an atom. This is their contact before any new phase has grown."]}, "run_times": ["search of a film's placings with PET-MAD (140 atoms): 104 s on 16 vCPUs (AMD EPYC).", "r²SCAN+rVV10 relaxation of a slab, 5 runs (60 to 140 atoms): 65 to 877 s each on 16 vCPUs (AMD EPYC, Intel Xeon)."]}